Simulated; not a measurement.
{"formula": "Pb3O2I2", "space_group": "Pnma", "property": "band gap", "method": {"name": "HSE06, without phonons or spin–orbit coupling, but for the values that name the coupling", "program": "dft", "known_error": "In our tests on ten halides of Tl or Pb, HSE06 without spin–orbit coupling missed the measured gap by 0.3 eV on average, either way."}, "notes": ["The change that spin–orbit coupling makes to the gap is from HSE06 made self-consistent with it.", "HSE06's band edges weren't searched for again with the coupling, so its gap with that may really be narrower.", "In our tests on five halides of Tl or Pb, HSE06's gap with the coupling was 0.4 to 1.0 eV narrower than the measured one.", "Coordinates of k are in the reciprocal axes of the conventional cell."], "caution": "The crystal's structure or ground state is in some doubt; see the notes after the results.", "values": {"band_gap_eV": 2.9, "gap_type": "indirect", "valence_top_at": "zone-boundary point k = (0, 0.5, 0)", "conduction_bottom_at": "Γ", "least_direct_gap_eV": 3.06, "least_direct_gap_at": "Γ", "band_gap_with_spin_orbit_eV": 2.51, "least_direct_gap_with_spin_orbit_eV": 2.74}, "structure": {"cell": {"a": 17.883, "b": 5.954, "c": 7.481}, "sites": [["Pb", "4c", 0.0279, 0.25, 0.1505], ["Pb", "4c", 0.108, 0.25, 0.7095], ["Pb", "4c", 0.3396, 0.25, 0.5253], ["O", "8d", 0.0742, 0.5001, 0.9171], ["I", "4c", 0.2406, 0.25, 0.169], ["I", "4c", 0.4353, 0.25, 0.9078]], "relaxed_in": "r²SCAN+rVV10", "starting_structure": "a measured one from the Crystallography Open Database"}, "ground_state": {"method": "r²SCAN+rVV10", "program": "dft", "energy_above_hull_meV_per_atom": 0, "band_gap_eV": 2.46, "band_gap_with_spin_orbit_eV": 2.1, "magnetic_order": "none"}, "notes_on_the_results": {"notes": ["The remaining notes are on the crystal's structure and ground state.", "The ground state's band edges weren't searched for again with spin–orbit coupling, so its gap with that may be too wide."]}, "run_times": {"this_property": ["HSE06 single point with band energies, 2 runs (28 atoms): 22 s (9 k-points, bands at 1 k-point) and 31 s (12 k-points, bands at 7 k-points) on 32 vCPUs (AMD EPYC).", "HSE06+SOC single point with band energies (28 atoms, 9 k-points, bands at 1 k-point): 2.3 min on 32 vCPUs (AMD EPYC).", "Together these used 1.7 vCPU-hours."]}}